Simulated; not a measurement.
{"series": "Core levels after adsorption of aniline on bare oxides", "what_changes": "the oxide", "about": "These values are gathered from the members' own records, and the series may have further members that aren't given here. A pair of members is compared in the methods that have both. The methods disagree on it if two put it in opposite orders, each by more than any stated margin, and it's otherwise too close to tell if one is within that margin. Signs are counted likewise. A percentage is null where the mean size is within the margin. Agreement between methods doesn't show that they're right.", "quantities": [{"quantity": "N 1s binding energy from the clean face's vacuum level, in eV", "methods_and_checks": ["Plane-wave PAW DFT in VASP 6.6.1, as the difference of total energies with and without a core hole, corrected on a surface for the hole's periodic images. Each functional takes the same structure, which r²SCAN+rVV10 in our DFT code relaxed, mostly from a learned potential's proposal. Each element's binding energies are tied to one measured line, so the functionals' agreement on their size shows little, and it's their changes between members that test them. The runs have a frozen core, and on our test molecules r²SCAN's 2p shifts of Al, Si, P and S were on average 6 to 7% larger than all-electron PySCF's, by up to 0.6 eV, and some metals' were off by as large a share or more. A small shift whose initial- and final-state parts nearly cancel can be off by a larger one. A member with unlike atoms of an element gives the sort that its note names. Unless the quantity names an element, that atom can be of another element from one member to the next, as the one that binds comes first. Outside metals each face has its own zero, its vacuum level, so a change of binding energy between faces includes that of their potentials, and spectra wouldn't show it as it stands. Members can differ in their site and coverage, and their own records have the known errors."], "members": [{"member": "bare MgO(100)", "note": "1s of N in aniline, bonded to 2 H and C, and to Mg of the surface", "r²SCAN": 405.15, "HSE06": 405.12, "PBEsol": 405.11}, {"member": "bare α-Al₂O₃(0001)", "note": "1s of N in aniline, bonded to 2 H and C, and to Al of the surface", "r²SCAN": 406.99, "HSE06": 407.03, "PBEsol": 406.95}, {"member": "bare anatase TiO₂(101)", "note": "1s of N in aniline, bonded to 2 H and C, and to Ti of the surface", "r²SCAN": 405.68, "HSE06": 405.78, "PBEsol": 405.62}, {"member": "bare Cu₂O(111)", "note": "1s of N in aniline, bonded to 2 H and C, and to Cu of the surface; its own record has a doubt; its sort is unchecked against measurements", "r²SCAN": 406.16, "HSE06": 406.25, "PBEsol": 406.13}, {"member": "bare β-Ga₂O₃(010)", "note": "1s of N in aniline, bonded to 2 H and C, and to Ga of the surface; its sort is unchecked against measurements", "r²SCAN": 406.16, "HSE06": 406.24, "PBEsol": 406.14}, {"member": "bare monoclinic ZrO₂(-111)", "note": "1s of N in aniline, bonded to 2 H and C, and to Zr of the surface; its sort is unchecked against measurements", "r²SCAN": 405.29, "HSE06": 405.35, "PBEsol": 405.27}, {"member": "bare bixbyite In₂O₃(111)", "note": "1s of N in aniline, bonded to 2 H and C, and to In of the surface", "r²SCAN": 405.43, "HSE06": 405.45, "PBEsol": 405.39}, {"member": "bare hexagonal La₂O₃(0001)", "note": "1s of N in aniline, bonded to 2 H and C, and to La of the surface; its own record has a doubt; its sort is unchecked against measurements. Its energy was slow to settle, as La₂O₃'s is without a hole too.", "r²SCAN": 404.1, "HSE06": 404.13, "PBEsol": 404.06}, {"member": "bare monoclinic HfO₂(-111)", "note": "1s of N in aniline, bonded to 2 H and C, and to Hf of the surface; its sort is unchecked against measurements", "r²SCAN": 405.42, "HSE06": 405.47, "PBEsol": 405.4}], "agreement": {"margin": 0.1, "all methods": {"on_each_member's_sign": {"agree": 9, "disagree": 0}, "on_each_pair's_order": {"agree": 33, "disagree": 0, "too_close_to_tell": 3}}, "HSE06 against r²SCAN": {"on_each_member's_sign": {"agree": 9, "disagree": 0}, "on_each_pair's_order": {"agree": 33, "disagree": 0, "too_close_to_tell": 3}, "mean_difference": 0.0489, "mean_absolute_difference_as_percent_of_the_mean_size": 0.0, "mean_absolute_difference_in_changes_between_members_as_percent_of_their_mean_size": 5.1}, "PBEsol against r²SCAN": {"on_each_member's_sign": {"agree": 9, "disagree": 0}, "on_each_pair's_order": {"agree": 34, "disagree": 0, "too_close_to_tell": 2}, "mean_difference": -0.0344, "mean_absolute_difference_as_percent_of_the_mean_size": 0.0, "mean_absolute_difference_in_changes_between_members_as_percent_of_their_mean_size": 1.6}}}, {"quantity": "shift from free aniline's N bonded to 2 H and C, in eV", "methods_and_checks": ["Plane-wave PAW DFT in VASP 6.6.1, as the difference of total energies with and without a core hole, corrected on a surface for the hole's periodic images. Each functional takes the same structure, which r²SCAN+rVV10 in our DFT code relaxed, mostly from a learned potential's proposal. Each element's binding energies are tied to one measured line, so the functionals' agreement on their size shows little, and it's their changes between members that test them. The runs have a frozen core, and on our test molecules r²SCAN's 2p shifts of Al, Si, P and S were on average 6 to 7% larger than all-electron PySCF's, by up to 0.6 eV, and some metals' were off by as large a share or more. A small shift whose initial- and final-state parts nearly cancel can be off by a larger one. A member with unlike atoms of an element gives the sort that its note names. Unless the quantity names an element, that atom can be of another element from one member to the next, as the one that binds comes first. Outside metals each face has its own zero, its vacuum level, so a change of binding energy between faces includes that of their potentials, and spectra wouldn't show it as it stands. Members can differ in their site and coverage, and their own records have the known errors."], "members": [{"member": "bare MgO(100)", "note": "1s of N in aniline, bonded to 2 H and C, and to Mg of the surface; counted from free aniline's N bonded to 2 H and C", "r²SCAN": -0.14, "HSE06": -0.16, "PBEsol": -0.2}, {"member": "bare α-Al₂O₃(0001)", "note": "1s of N in aniline, bonded to 2 H and C, and to Al of the surface; counted from free aniline's N bonded to 2 H and C", "r²SCAN": 1.7, "HSE06": 1.75, "PBEsol": 1.64}, {"member": "bare anatase TiO₂(101)", "note": "1s of N in aniline, bonded to 2 H and C, and to Ti of the surface; counted from free aniline's N bonded to 2 H and C", "r²SCAN": 0.4, "HSE06": 0.51, "PBEsol": 0.31}, {"member": "bare Cu₂O(111)", "note": "1s of N in aniline, bonded to 2 H and C, and to Cu of the surface; counted from free aniline's N bonded to 2 H and C; its own record has a doubt; its sort is unchecked against measurements", "r²SCAN": 0.87, "HSE06": 0.97, "PBEsol": 0.82}, {"member": "bare β-Ga₂O₃(010)", "note": "1s of N in aniline, bonded to 2 H and C, and to Ga of the surface; counted from free aniline's N bonded to 2 H and C; its sort is unchecked against measurements", "r²SCAN": 0.88, "HSE06": 0.96, "PBEsol": 0.83}, {"member": "bare monoclinic ZrO₂(-111)", "note": "1s of N in aniline, bonded to 2 H and C, and to Zr of the surface; counted from free aniline's N bonded to 2 H and C; its sort is unchecked against measurements", "r²SCAN": 0.0, "HSE06": 0.07, "PBEsol": -0.04}, {"member": "bare bixbyite In₂O₃(111)", "note": "1s of N in aniline, bonded to 2 H and C, and to In of the surface; counted from free aniline's N bonded to 2 H and C", "r²SCAN": 0.15, "PBEsol": 0.08}, {"member": "bare hexagonal La₂O₃(0001)", "note": "1s of N in aniline, bonded to 2 H and C, and to La of the surface; counted from free aniline's N bonded to 2 H and C; its own record has a doubt; its sort is unchecked against measurements. Its energy was slow to settle, as La₂O₃'s is without a hole too.", "r²SCAN": -1.18, "HSE06": -1.15, "PBEsol": -1.25}, {"member": "bare monoclinic HfO₂(-111)", "note": "1s of N in aniline, bonded to 2 H and C, and to Hf of the surface; counted from free aniline's N bonded to 2 H and C; its sort is unchecked against measurements", "r²SCAN": 0.14, "HSE06": 0.19, "PBEsol": 0.09}]}, {"quantity": "C 1s binding energy from the clean face's vacuum level, in eV", "methods_and_checks": ["Plane-wave PAW DFT in VASP 6.6.1, as the difference of total energies with and without a core hole, corrected on a surface for the hole's periodic images. Each functional takes the same structure, which r²SCAN+rVV10 in our DFT code relaxed, mostly from a learned potential's proposal. Each element's binding energies are tied to one measured line, so the functionals' agreement on their size shows little, and it's their changes between members that test them. The runs have a frozen core, and on our test molecules r²SCAN's 2p shifts of Al, Si, P and S were on average 6 to 7% larger than all-electron PySCF's, by up to 0.6 eV, and some metals' were off by as large a share or more. A small shift whose initial- and final-state parts nearly cancel can be off by a larger one. A member with unlike atoms of an element gives the sort that its note names. Unless the quantity names an element, that atom can be of another element from one member to the next, as the one that binds comes first. Outside metals each face has its own zero, its vacuum level, so a change of binding energy between faces includes that of their potentials, and spectra wouldn't show it as it stands. Members can differ in their site and coverage, and their own records have the known errors."], "members": [{"member": "bare MgO(100)", "note": "1s of C in aniline, bonded to 2 C and N", "r²SCAN": 291.02, "HSE06": 291.1, "PBEsol": 291.02}, {"member": "bare α-Al₂O₃(0001)", "note": "1s of C in aniline, bonded to 2 C and N", "r²SCAN": 291.95, "HSE06": 292.06, "PBEsol": 291.95}, {"member": "bare anatase TiO₂(101)", "note": "1s of C in aniline, bonded to 2 C and N", "r²SCAN": 291.29, "HSE06": 291.39, "PBEsol": 291.29}, {"member": "bare Cu₂O(111)", "note": "1s of C in aniline, bonded to 2 C and N; its own record has a doubt; its sort is unchecked against measurements. Its energy was slow to settle, probably as electrons drifted into a level that the hole pulls down, so every functional's value may include some or all of that transfer.", "HSE06": 291.28, "PBEsol": 291.16}, {"member": "bare β-Ga₂O₃(010)", "note": "1s of C in aniline, bonded to 2 C and N; its sort is unchecked against measurements", "r²SCAN": 292.14, "HSE06": 292.26, "PBEsol": 292.15}, {"member": "bare monoclinic ZrO₂(-111)", "note": "1s of C in aniline, bonded to 2 C and N; its sort is unchecked against measurements", "r²SCAN": 291.23, "HSE06": 291.31, "PBEsol": 291.25}, {"member": "bare bixbyite In₂O₃(111)", "note": "1s of C in aniline, bonded to N and 2 C", "r²SCAN": 291.77, "HSE06": 291.88, "PBEsol": 291.71}, {"member": "bare hexagonal La₂O₃(0001)", "note": "1s of C in aniline, bonded to N and 2 C, and to La of the surface; its own record has a doubt; its sort is unchecked against measurements. Its energy was slow to settle, as La₂O₃'s is without a hole too.", "r²SCAN": 290.95, "HSE06": 291.09, "PBEsol": 290.94}, {"member": "bare monoclinic HfO₂(-111)", "note": "1s of C in aniline, bonded to 2 C and N; its sort is unchecked against measurements", "r²SCAN": 291.3, "HSE06": 291.37, "PBEsol": 291.31}]}, {"quantity": "shift from free aniline's C bonded to N and 2 C, in eV", "methods_and_checks": ["Plane-wave PAW DFT in VASP 6.6.1, as the difference of total energies with and without a core hole, corrected on a surface for the hole's periodic images. Each functional takes the same structure, which r²SCAN+rVV10 in our DFT code relaxed, mostly from a learned potential's proposal. Each element's binding energies are tied to one measured line, so the functionals' agreement on their size shows little, and it's their changes between members that test them. The runs have a frozen core, and on our test molecules r²SCAN's 2p shifts of Al, Si, P and S were on average 6 to 7% larger than all-electron PySCF's, by up to 0.6 eV, and some metals' were off by as large a share or more. A small shift whose initial- and final-state parts nearly cancel can be off by a larger one. A member with unlike atoms of an element gives the sort that its note names. Unless the quantity names an element, that atom can be of another element from one member to the next, as the one that binds comes first. Outside metals each face has its own zero, its vacuum level, so a change of binding energy between faces includes that of their potentials, and spectra wouldn't show it as it stands. Members can differ in their site and coverage, and their own records have the known errors."], "members": [{"member": "bare MgO(100)", "note": "1s of C in aniline, bonded to 2 C and N; counted from free aniline's C bonded to N and 2 C", "r²SCAN": -0.32, "HSE06": -0.31, "PBEsol": -0.38}, {"member": "bare α-Al₂O₃(0001)", "note": "1s of C in aniline, bonded to 2 C and N; counted from free aniline's C bonded to N and 2 C", "r²SCAN": 0.62, "HSE06": 0.65, "PBEsol": 0.55}, {"member": "bare anatase TiO₂(101)", "note": "1s of C in aniline, bonded to 2 C and N; counted from free aniline's C bonded to N and 2 C", "r²SCAN": -0.05, "HSE06": -0.02, "PBEsol": -0.11}, {"member": "bare Cu₂O(111)", "note": "1s of C in aniline, bonded to 2 C and N; counted from free aniline's C bonded to N and 2 C; its own record has a doubt; its sort is unchecked against measurements. Its energy was slow to settle, probably as electrons drifted into a level that the hole pulls down, so every functional's value may include some or all of that transfer.", "HSE06": -0.13, "PBEsol": -0.24}, {"member": "bare β-Ga₂O₃(010)", "note": "1s of C in aniline, bonded to 2 C and N; counted from free aniline's C bonded to N and 2 C; its sort is unchecked against measurements", "r²SCAN": 0.81, "HSE06": 0.85, "PBEsol": 0.75}, {"member": "bare monoclinic ZrO₂(-111)", "note": "1s of C in aniline, bonded to 2 C and N; counted from free aniline's C bonded to N and 2 C; its sort is unchecked against measurements", "r²SCAN": -0.11, "HSE06": -0.1, "PBEsol": -0.15}, {"member": "bare bixbyite In₂O₃(111)", "note": "1s of C in aniline, bonded to N and 2 C; counted from free aniline's C bonded to N and 2 C", "r²SCAN": 0.43, "HSE06": 0.47, "PBEsol": 0.31}, {"member": "bare hexagonal La₂O₃(0001)", "note": "1s of C in aniline, bonded to N and 2 C, and to La of the surface; counted from free aniline's C bonded to N and 2 C; its own record has a doubt; its sort is unchecked against measurements. Its energy was slow to settle, as La₂O₃'s is without a hole too.", "r²SCAN": -0.38, "HSE06": -0.32, "PBEsol": -0.46}, {"member": "bare monoclinic HfO₂(-111)", "note": "1s of C in aniline, bonded to 2 C and N; counted from free aniline's C bonded to N and 2 C; its sort is unchecked against measurements", "r²SCAN": -0.04, "HSE06": -0.04, "PBEsol": -0.09}]}, {"quantity": "shift from free aniline's C bonded to H and 2 C, in eV", "methods_and_checks": ["Plane-wave PAW DFT in VASP 6.6.1, as the difference of total energies with and without a core hole, corrected on a surface for the hole's periodic images. Each functional takes the same structure, which r²SCAN+rVV10 in our DFT code relaxed, mostly from a learned potential's proposal. Each element's binding energies are tied to one measured line, so the functionals' agreement on their size shows little, and it's their changes between members that test them. The runs have a frozen core, and on our test molecules r²SCAN's 2p shifts of Al, Si, P and S were on average 6 to 7% larger than all-electron PySCF's, by up to 0.6 eV, and some metals' were off by as large a share or more. A small shift whose initial- and final-state parts nearly cancel can be off by a larger one. A member with unlike atoms of an element gives the sort that its note names. Unless the quantity names an element, that atom can be of another element from one member to the next, as the one that binds comes first. Outside metals each face has its own zero, its vacuum level, so a change of binding energy between faces includes that of their potentials, and spectra wouldn't show it as it stands. Members can differ in their site and coverage, and their own records have the known errors."], "members": [{"member": "bare MgO(100)", "note": "1s of C in aniline, bonded to H and 2 C; counted from free aniline's C bonded to H and 2 C (the one at 289.86 eV in r²SCAN, 1.39 and 1.40 Å from its heavy neighbours). Of its like atoms that share a line, only the one with the hole gives the shift. They differ in the gas, so a step to another member can include a change of atom.", "r²SCAN": -0.25, "HSE06": -0.24, "PBEsol": -0.31}, {"member": "bare α-Al₂O₃(0001)", "note": "1s of C in aniline, bonded to H and 2 C; counted from free aniline's C bonded to H and 2 C (the one at 289.69 eV in r²SCAN, 1.39 and 1.39 Å from its heavy neighbours). Of its like atoms that share a line, only the one with the hole gives the shift. They differ in the gas, so a step to another member can include a change of atom.", "r²SCAN": 1.03, "HSE06": 1.05, "PBEsol": 0.99}, {"member": "bare anatase TiO₂(101)", "note": "1s of C in aniline, bonded to H and 2 C; counted from free aniline's C bonded to H and 2 C (the one at 289.86 eV in r²SCAN, 1.39 and 1.40 Å from its heavy neighbours). Of its like atoms that share a line, only the one with the hole gives the shift. They differ in the gas, so a step to another member can include a change of atom.", "r²SCAN": 0.16, "PBEsol": 0.08}, {"member": "bare Cu₂O(111)", "note": "1s of C in aniline, bonded to H and 2 C; counted from free aniline's C bonded to H and 2 C (the one at 290.08 eV in r²SCAN, 1.39 and 1.39 Å from its heavy neighbours); its own record has a doubt; its sort is unchecked against measurements. Its energy was slow to settle, probably as electrons drifted into a level that the hole pulls down, so every functional's value may include some or all of that transfer. Of its like atoms that share a line, only the one with the hole gives the shift. They differ in the gas, so a step to another member can include a change of atom.", "r²SCAN": -0.22, "HSE06": -0.1, "PBEsol": -0.22}, {"member": "bare β-Ga₂O₃(010)", "note": "1s of C in aniline, bonded to H and 2 C; counted from free aniline's C bonded to H and 2 C (the one at 289.86 eV in r²SCAN, 1.39 and 1.40 Å from its heavy neighbours); its sort is unchecked against measurements. Of its like atoms that share a line, only the one with the hole gives the shift. They differ in the gas, so a step to another member can include a change of atom.", "r²SCAN": 1.13, "HSE06": 1.17, "PBEsol": 1.06}, {"member": "bare monoclinic ZrO₂(-111)", "note": "1s of C in aniline, bonded to H and 2 C; counted from free aniline's C bonded to H and 2 C (the one at 290.08 eV in r²SCAN, 1.39 and 1.39 Å from its heavy neighbours); its sort is unchecked against measurements. Of its like atoms that share a line, only the one with the hole gives the shift. They differ in the gas, so a step to another member can include a change of atom.", "r²SCAN": -0.05, "HSE06": -0.04, "PBEsol": -0.1}, {"member": "bare bixbyite In₂O₃(111)", "note": "1s of C in aniline, bonded to H and 2 C; counted from free aniline's C bonded to H and 2 C (the one at 289.86 eV in r²SCAN, 1.39 and 1.40 Å from its heavy neighbours). Of its like atoms that share a line, only the one with the hole gives the shift. They differ in the gas, so a step to another member can include a change of atom.", "r²SCAN": 0.48, "HSE06": 0.5, "PBEsol": 0.37}, {"member": "bare hexagonal La₂O₃(0001)", "note": "1s of C in aniline, bonded to H and 2 C, and to La of the surface; counted from free aniline's C bonded to H and 2 C (the mean of 2 such atoms, at 290.08 eV in r²SCAN); its own record has a doubt; its sort is unchecked against measurements. Its energy was slow to settle, as La₂O₃'s is without a hole too.", "r²SCAN": -0.34, "HSE06": -0.29, "PBEsol": -0.41}, {"member": "bare monoclinic HfO₂(-111)", "note": "1s of C in aniline, bonded to H and 2 C; counted from free aniline's C bonded to H and 2 C (the one at 289.86 eV in r²SCAN, 1.39 and 1.40 Å from its heavy neighbours); its sort is unchecked against measurements. Of its like atoms that share a line, only the one with the hole gives the shift. They differ in the gas, so a step to another member can include a change of atom.", "r²SCAN": 0.13, "HSE06": 0.15, "PBEsol": 0.07}]}, {"quantity": "shift from the substrate's own line, of a surface atom that the species has changed, in eV", "methods_and_checks": ["Plane-wave PAW DFT in VASP 6.6.1, as the difference of total energies with and without a core hole, corrected on a surface for the hole's periodic images. Each functional takes the same structure, which r²SCAN+rVV10 in our DFT code relaxed, mostly from a learned potential's proposal. Each element's binding energies are tied to one measured line, so the functionals' agreement on their size shows little, and it's their changes between members that test them. The runs have a frozen core, and on our test molecules r²SCAN's 2p shifts of Al, Si, P and S were on average 6 to 7% larger than all-electron PySCF's, by up to 0.6 eV, and some metals' were off by as large a share or more. A small shift whose initial- and final-state parts nearly cancel can be off by a larger one. A member with unlike atoms of an element gives the sort that its note names. Unless the quantity names an element, that atom can be of another element from one member to the next, as the one that binds comes first. Outside metals each face has its own zero, its vacuum level, so a change of binding energy between faces includes that of their potentials, and spectra wouldn't show it as it stands. Members can differ in their site and coverage, and their own records have the known errors."], "members": [{"member": "bare MgO(100)", "note": "2p3/2 of surface Mg bonded to 5 O, and to N of the species", "r²SCAN": 0.4, "HSE06": 0.44, "PBEsol": 0.41}, {"member": "bare α-Al₂O₃(0001)", "note": "2p3/2 of surface Al bonded to 3 O, and to N of the species", "r²SCAN": -0.26, "PBEsol": -0.15}, {"member": "bare anatase TiO₂(101)", "note": "2p3/2 of surface Ti bonded to 5 O, and to N of the species; its own record has a doubt. Its energy was slow to settle, probably as electrons drifted into a level that the hole pulls down, so every functional's value may include some or all of that transfer.", "PBEsol": -0.13}, {"member": "bare Cu₂O(111)", "note": "2p3/2 of surface Cu bonded to O, and to N of the species; its own record has a doubt; its sort is unchecked against measurements", "r²SCAN": 0.46, "HSE06": 0.47, "PBEsol": 0.45}, {"member": "bare β-Ga₂O₃(010)", "note": "2p3/2 of surface Ga bonded to 3 O, and to N of the species; its sort is unchecked against measurements", "r²SCAN": -0.13, "HSE06": -0.16, "PBEsol": -0.08}, {"member": "bare monoclinic ZrO₂(-111)", "note": "3d5/2 of surface Zr bonded to 6 O, and to N of the species; its sort is unchecked against measurements", "r²SCAN": 0.09, "HSE06": 0.1, "PBEsol": 0.07}, {"member": "bare bixbyite In₂O₃(111)", "note": "3d5/2 of surface In bonded to 5 O, and to N of the species", "r²SCAN": -0.12, "HSE06": -0.14, "PBEsol": -0.09}, {"member": "bare hexagonal La₂O₃(0001)", "note": "1s of surface O bonded to 4 La; its own record has a doubt; its sort is unchecked against measurements. Its energy was slow to settle, as La₂O₃'s is without a hole too.", "HSE06": -0.16, "PBEsol": -0.18}, {"member": "bare monoclinic HfO₂(-111)", "note": "4f7/2 of surface Hf bonded to 6 O, and to N of the species; its sort is unchecked against measurements", "r²SCAN": 0.16, "HSE06": 0.18, "PBEsol": 0.14}]}]}